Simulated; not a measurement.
{"formula": "KIO4", "space_group": "I4_1/a", "property": "Seebeck coefficient against doping and temperature", "of": {"carriers": "holes"}, "method": {"name": "Boltzmann equation at a constant relaxation time, on r²SCAN's bands with spin–orbit coupling", "program": "The DFT code and BoltzTraP2 26.3.1", "known_error": "In our only tests with gaps over 1 eV in r²SCAN, on three oxides and TiCoSb, whose gaps reach 2.2 eV, it fell short of all 14 measured coefficients, typically by a third."}, "notes": ["BoltzTraP2 interpolated the bands from 61 k-points that symmetry leaves distinct, and misses further points near the edges by about 3 meV.", "Each mass is that of one parabolic band with as many holes and the same conductivity or Seebeck coefficient.", "The values without an axis are for grains of all orientations side by side.", "While one sign of carrier conducts, the coefficient depends on how the relaxation time changes with energy, and not on its length. The second set of values has scattering in proportion to the density of states, which in doped crystals missed measurements by more, nearly always falling short, and sometimes had the wrong sign.", "Doping only moves the Fermi level in the static crystal's bands, which is crude at 10²¹ per cm³. Phonon drag and polarons are left out, and whether the crystal can be so doped or so heated isn't calculated.", "The remaining notes are on the crystal's structure and ground state.", "The gap in r²SCAN is typically 20 to 30% too narrow, by our tests."], "caution": "Some of these results are doubtful; see the notes after them.", "structure": {"origin_choice": 2, "cell": {"a": 5.746, "c": 12.481}, "sites": [["K", "4a", 0, 0.25, 0.125], ["I", "4b", 0, 0.25, 0.625], ["O", "16f", 0.1334, 0.0314, 0.7046]], "relaxed_in": "r²SCAN", "starting_structure": "a calculated one from the Materials Project"}, "values": {"net_doping_per_cm3": [1e+18, 1e+19, 1e+20, 1e+21], "seebeck_coefficient_microvolt_per_K": {"300 K": [848, 649, 451, 253], "600 K": [903, 705, 506, 308], "900 K": [937, 739, 541, 342]}, "seebeck_coefficient_with_scattering_by_density_of_states_microvolt_per_K": {"300 K": [832, 633, 435, 241], "600 K": [904, 706, 508, 311], "900 K": [947, 749, 551, 353]}, "seebeck_coefficient_by_axis_microvolt_per_K": {"a": {"300 K": [847, 649, 450, 252], "600 K": [892, 694, 495, 296], "900 K": [916, 718, 520, 321]}, "c": {"300 K": [849, 651, 452, 254], "600 K": [930, 732, 534, 337], "900 K": [978, 780, 581, 384]}}, "conductivity_over_relaxation_time_1e18_per_ohm_m_s": {"300 K": [0.0019, 0.019, 0.18, 1.8], "600 K": [0.0013, 0.013, 0.13, 1.3], "900 K": [0.0011, 0.011, 0.11, 1.1]}, "conductivity_over_relaxation_time_by_axis_1e18_per_ohm_m_s": {"a": {"300 K": [0.002, 0.02, 0.2, 2.0], "600 K": [0.0014, 0.014, 0.14, 1.4], "900 K": [0.0011, 0.011, 0.11, 1.1]}, "c": {"300 K": [0.0015, 0.015, 0.15, 1.4], "600 K": [0.0012, 0.012, 0.12, 1.2], "900 K": [0.0012, 0.012, 0.12, 1.2]}}, "fermi_level_below_the_valence_band_top_eV": {"300 K": [-0.21, -0.15, -0.09, -0.02], "600 K": [-0.46, -0.34, -0.22, -0.1], "900 K": [-0.72, -0.54, -0.36, -0.18]}, "conductivity_mass_in_electron_masses": {"300 K": [15, 15, 15, 16], "600 K": [21, 21, 21, 21], "900 K": [25, 25, 25, 25]}, "seebeck_mass_in_electron_masses": {"300 K": [16, 16, 15, 15], "600 K": [12, 12, 12, 12], "900 K": [10, 10, 10, 10]}, "highest_power_factor_over_relaxation_time_1e10_W_per_m_K2_s": {"300 K": 11, "600 K": 12, "900 K": 13}, "doping_at_that_power_factor_per_cm3": {"300 K": 1e+21, "600 K": 1e+21, "900 K": 1e+21}, "seebeck_coefficient_at_that_power_factor_microvolt_per_K": {"300 K": 253, "600 K": 308, "900 K": 342}, "gap_of_these_bands_eV": 3.14}, "ground_state": {"method": "r²SCAN", "program": "dft", "energy_above_hull_meV_per_atom": 78, "magnetic_order": "none"}, "notes_on_the_results": {"notes": ["The holes are so heavy that they may hop rather than move in bands, which the calculation assumes.", "The bands have a gap of 3.14 eV, against a gap of 3.14 eV without spin–orbit coupling.", "Within 0.3 eV of their top, the valence bands have maxima at Γ (one valley), at Γ (one valley, 0.02 eV lower), at Γ (one valley, 0.10 eV lower), at the zone-boundary point k = (0, 0, 1) (one valley, 0.15 eV lower) and further off at other points. Here k is in the reciprocal axes of the conventional cell. Valleys with a barrier of under 15 meV between them count as one.", "The highest power factor is sought among the dopings of 10¹⁷ to 10²¹ per cm³ that give the coefficient the carriers' own sign, and leave the Fermi level within 0.5 eV of the gap. At 300, 600 and 900 K it is still rising at one of those limits."]}, "run_times": {"this_property": ["r²SCAN+SOC single point with band energies, 3 runs (12 atoms, 4×4×4 k-mesh): from 5 s (bands at 3 k-points) to 12 s (bands at 52 k-points) on 16 vCPUs, summing to 27 s.", "BoltzTraP2, band interpolation and Boltzmann transport (12 atoms, 14 bands, 61 irreducible k-points): 5 s on 4 vCPUs (AMD EPYC).", "BoltzTraP2, band interpolation and search for valleys (12 atoms, 14 bands, 61 irreducible k-points): 2 s on 4 vCPUs (AMD EPYC).", "Together these used 7.7 vCPU-minutes."]}}